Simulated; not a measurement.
{"formula": "Cs3Bi2Br9", "space_group": "P-3m1", "property": "the gap in a hybrid made for molecules, with unscreened exchange at long range", "method": {"name": "a long-range corrected hybrid, starting from the crystal as relaxed in r²SCAN+rVV10", "program": "dft", "settings": {"hybrid": "CAM-B3LYP"}, "run_in": "CAM-B3LYP", "as_run": ["The DFT code calculated the crystal as relaxed in r²SCAN+rVV10, with no atom moved, in CAM-B3LYP, which has 19% exact exchange at short range and 65% at long range, with parameters fitted to molecules."], "in_general": "CAM-B3LYP (Yanai et al., 2004) and LC-ωPBE (Vydrov and Scuseria, 2006) lack a crystal's screening. Spin–orbit coupling and zero-point motion are left out. Allowing for those, in our tests CAM-B3LYP's gaps were 1 to 3 eV too wide in semiconductors and main-group oxides, and LC-ωPBE's 4 to 5, reaching 5 and 7 with partly filled d shells. CAM-B3LYP was within about 1 eV in alkali halides and alkaline-earth fluorides. The DFT code gives the levels and the moments. Our own scripts find the band edges, taking levels between the k-mesh's points from a like hybrid of shorter range.", "caveats": ["Spin–orbit coupling, which is left out, may narrow this gap. In our tests on 266 insulators with bismuth, pooled over methods from PBE and r²SCAN to hybrids and G₀W₀, it took 0.45 eV off the gap in the median, and up to 1.7."]}, "notes": ["The DFT code calculated the crystal as relaxed in r²SCAN+rVV10, with no atom moved, in CAM-B3LYP, which has 19% exact exchange at short range and 65% at long range, with parameters fitted to molecules."], "values": {"band_gap_by_CAM-B3LYP_in_eV": 5.6}, "structure": {"cell": {"a": 7.896, "c": 9.798}, "sites": [["Cs", "1a", 0, 0, 0], ["Cs", "2d", "1/3", "2/3", 0.336], ["Bi", "2d", "1/3", "2/3", 0.8068], ["Br", "3e", 0.5, 0, 0], ["Br", "6i", 0.1638, 0.8362, 0.6593]], "relaxed_in": "r²SCAN+rVV10", "starting_structure": "a measured one from the Crystallography Open Database"}, "notes_on_the_results": {"notes": ["Band gap (CAM-B3LYP): 5.60 eV, indirect, from a point near k = (0.11, 0.11, 0) to Γ. At their nearest, the two edges' k-points lie 0.18 Å⁻¹ apart. The least direct gap is 5.62 eV, at Γ. Spin–orbit coupling, which is left out, may narrow this gap. In our tests on 266 insulators with bismuth, pooled over methods from PBE and r²SCAN to hybrids and G₀W₀, it took 0.45 eV off the gap in the median, and up to 1.7. r²SCAN+rVV10's own gap is 2.76 eV, and its least direct gap is 2.78 eV. Here k is in the reciprocal axes of the conventional cell."]}, "run_times": {"this_calculation": ["CAM-B3LYP single point (14 atoms, 18 k-points): 51 s on 16 vCPUs (AMD EPYC).", "The DFT code, double-range-separated hybrid single point with band energies (14 atoms, 18 k-points, bands at 4 k-points): 3.0 min on 16 vCPUs (AMD EPYC).", "Together these used 61 vCPU-minutes."]}}